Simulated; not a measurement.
{"formula": "KAgO", "space_group": "I4/mmm", "property": "self-trapping of a carrier as a small polaron", "of": {"carrier": "electron"}, "method": {"name": "r²SCAN supercell at one k-point, searched from several distortions in PBEsol, with the carrier's self-interaction avoided by taking its energy from an orbital of the distorted, neutral cell and its forces from a run with a twentieth of it", "program": "VASP 6.6.1, with our DFT code for the permittivities", "known_error": "In 34 cases in oxides and halides, of which only three were free holes, it agreed with measurement on whether a carrier traps itself."}, "notes": ["A starting distortion around a single atom was calculated for Ag and K, and for no other element.", "The remaining notes are on the crystal's structure and ground state.", "r²SCAN puts Cu's and Ag's filled d levels too high, so such a compound's gap is typically 0.8 to 1.5 eV too narrow, and can close."], "structure": {"cell": {"a": 9.837, "c": 5.447}, "sites": [["K", "8i", 0.3213, 0, 0], ["Ag", "8h", 0.3513, 0.3513, 0], ["O", "8j", 0.2049, 0.5, 0]], "relaxed_in": "r²SCAN", "starting_structure": "a measured one from the Crystallography Open Database"}, "values": {"trapping_energy_eV": 0.0}, "ground_state": {"method": "r²SCAN", "program": "our DFT code", "energy_above_hull_meV_per_atom": 0, "magnetic_order": "none"}, "notes_on_the_results": {"notes": ["The supercell has 48 atoms, and its images lie 10.9 Å apart. In that cell, at one mean-value k-point, away from Γ, VASP relaxed three starting distortions with PBEsol, in which none bound the electron, and then the likeliest of them with r²SCAN. In r²SCAN, at that k-point, the undistorted cell's lowest empty orbital is 36% on Ag, 35% on K and 28% on O, counting only what lies within spheres about the atoms, which would miss much of it if it is s-like.", "No self-trapped electron was found. From the likeliest starting structure it spread too far to count as localised in both functionals, even when the forces that it exerts on the atoms were artificially increased. So the trapping energy is given as 0. A large polaron, wider than the cell, isn't ruled out."]}, "run_times": {"this_property": ["Our DFT code, r²SCAN single point (12 atoms, 45 k-points): 5 s on 4 vCPUs (Intel Xeon).", "Our DFT code, r²SCAN DFPT Γ-point phonons, permittivity and Born charges with their ground state (12 atoms, 81 k-points, further k-points of its own for the field's response): 36 s on 16 vCPUs (AMD EPYC)."]}}